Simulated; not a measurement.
{"formula": "Fe2CrGe", "space_group": "F-43m", "property": "band gap", "method": {"name": "HSE06, without phonons or spin–orbit coupling", "program": "dft", "known_error": "In our tests HSE06 and r²SCAN disagreed on which magnets are half-metals, as on Co₂MnSi and Co₂FeSi, and we have no test of one spin's gap against measurement."}, "notes": ["HSE06 exaggerates a metal's splitting of the spins, and can make a half-metal of one that really has no such gap, or no moments.", "The remaining notes are on the crystal's structure and ground state.", "r²SCAN puts the magnetic metals Cr, Fe and Co too low in energy beside many of their compounds, so one that has been made can seem unstable, most of all where that element is among its competing phases.", "r²SCAN can give a metal moments that are too large, or that the real one lacks, and can choose the wrong order."], "structure": {"cell": {"a": 5.85}, "sites": [["Fe", "4a", 0, 0, 0], ["Fe", "4c", 0.25, 0.25, 0.25], ["Cr", "4b", 0.5, 0.5, 0.5], ["Ge", "4d", 0.75, 0.75, 0.75]], "relaxed_in": "r²SCAN", "starting_structure": "a calculated one from the Open Quantum Materials Database"}, "values": {"band_gap_eV": 0.0, "gap_of_one_spin_eV": 0.31}, "ground_state": {"method": "r²SCAN", "program": "dft", "energy_above_hull_meV_per_atom": 69, "band_gap_eV": 0.0, "magnetic_order": "ferrimagnetic"}, "notes_on_the_results": {"notes": ["It is a half-metal in HSE06: the minority spin has a gap of 0.31 eV, with the Fermi level about 0.2 eV above the gap's lower edge.", "In r²SCAN it isn't a half-metal."]}, "run_times": {"this_property": ["HSE06 single point with band energies (4 atoms, 7×7×7 k-mesh, bands at 8 k-points, spin-polarised): 26 s on 16 vCPUs (AMD EPYC).", "HSE06 single point (4 atoms, 7×7×7 k-mesh, spin-polarised): 17 s on 16 vCPUs (AMD EPYC).", "Together these used 11 vCPU-minutes."]}}